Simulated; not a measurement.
{"formula": "La6Mg5Ag", "space_group": "Cmmm", "property": "plasma frequency and Fermi velocity", "method": {"name": "r²SCAN", "program": "The DFT code and BoltzTraP2 26.3.1", "known_error": "In our tests on 28 metals, its plasma frequencies missed the measured ones by 13% in the median and were mostly too high, most of all in the magnets Fe and FeSn, at 1.7 and 2.6 times the measured."}, "notes": ["BoltzTraP2 interpolated the bands from 1734 irreducible k-points. The sums over the Fermi surface are at 300 K, without spin–orbit coupling. The plasma frequency is Drude's, unscreened. All electrons are taken to have one mean free path λ, which isn't calculated. Correlations that make electrons heavier are left out."], "structure": {"cell": {"a": 5.586, "b": 16.773, "c": 7.9}, "sites": [["La", "4k", 0, 0, 0.2566], ["La", "8n", 0, 0.3377, 0.251], ["Mg", "2b", 0.5, 0, 0], ["Mg", "4i", 0, 0.1692, 0], ["Mg", "4j", 0, 0.1744, 0.5], ["Ag", "2c", 0.5, 0, 0.5]], "relaxed_in": "r²SCAN", "starting_structure": "a calculated one from the Alexandria database"}, "values": {"plasma_frequency_eV": 2.7, "rms_fermi_velocity_1e5_m_per_s": 3.14, "resistivity_times_mean_free_path_1e-16_ohm_m2": 23.3, "lowest_plasma_frequency_eV": 2.62, "highest_plasma_frequency_eV": 2.8, "resistivity_times_mean_free_path_along_best_axis_1e-16_ohm_m2": 22.8, "resistivity_times_mean_free_path_along_worst_axis_1e-16_ohm_m2": 24.2}, "ground_state": {"method": "r²SCAN", "program": "dft", "energy_above_hull_meV_per_atom": 18, "magnetic_order": "none"}, "notes_on_the_results": {"notes": ["The plasma frequency is 2.80 eV along c, 2.69 along a and 2.62 along b, with a root mean square of 2.70. On their own k-mesh, these sums have 0.87 states per eV and atom at the Fermi level.", "The resistivity times λ is 22.8 × 10⁻¹⁶ Ω m² along c, 22.8 along a and 24.2 along b, with a harmonic mean of 23.3."]}, "run_times": {"this_property": ["r²SCAN single point with band energies, 10 runs (12 atoms, 144 k-points): from 17 s (bands at 45 k-points) to 54 s (bands at 867 k-points) on 16 vCPUs (AMD EPYC), summing to 5.2 min.", "BoltzTraP2, band interpolation and Boltzmann transport, 5 runs (12 atoms, 10 bands): from 3 s (45 irreducible k-points) to 18 s (1,734 irreducible k-points) on 4 vCPUs (AMD EPYC), summing to 32 s.", "Together these used 86 vCPU-minutes."]}}